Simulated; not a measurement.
{"formula": "Mg2ZnCl6", "space_group": "P-31m", "property": "relaxed structure and formation energy", "method": {"name": "r²SCAN+rVV10", "program": "dft", "known_error": "On layered crystals in our tests, it missed measured formation enthalpies by 0.08 eV per atom and volumes by 1.9% on average. Its competing phases and elements may have used any of our builds. Put on one zero, their energies agreed within 0.13 meV per atom in nine of ten, but about one magnetic run in fifty ended in another state."}, "notes": ["A learned potential took the relaxation's first steps, and DFT finished it. No distortion of lower symmetry was looked for, except any that an order of spins or orbitals brings, so the crystal may be unstable against one.", "The hull is built from a list of measured and predicted phases of these elements, in the same method. Most of those were relaxed by a learned potential and then loosely by DFT, which in a few left the potential's cell as it was.", "The formation energy is relative to hcp Mg, hcp Zn and Cl₂ molecules.", "Our list of phases has no other structure of this formula, so none was compared.", "The gap of a halide in r²SCAN+rVV10 is typically 25 to 35% too narrow, by our tests."], "values": {"formation_energy_eV_per_atom": -1.952, "energy_above_hull_meV_per_atom": 9, "cohesive_energy_eV_per_atom": 3.42, "band_gap_eV": 5.38, "gap_is_direct": false, "least_direct_gap_eV": 5.42, "density_g_per_cm3": 2.78, "volume_Å3_per_atom": 21.7, "magnetic_order": "none", "dimensions_of_bonding": 2, "is_polar": false, "nearest_neighbours_Å": {"Zn–Cl": 2.46, "Mg–Cl": 2.5}, "neighbours": {"Mg": "6 Cl at 2.50 Å [MgCl₆ octahedron, angles 87 to 93°]", "Zn": "6 Cl at 2.46 Å [ZnCl₆ octahedron]", "Cl": "1 Zn at 2.46 Å and 2 Mg at 2.50 Å"}, "shortest_distances_of_other_pairs_Å": {"Mg–Mg": 3.59, "Mg–Zn": 3.59}, "lowest_mixture_of_other_formulas": [{"formula": "MgCl2", "space_group": "R-3m", "share_of_atoms": 0.667, "formation_energy_eV_per_atom": -2.229, "structure_is_from": "the Materials Project"}, {"formula": "ZnCl2", "space_group": "P4_2/nmc", "share_of_atoms": 0.333, "formation_energy_eV_per_atom": -1.424, "structure_is_from": "the Materials Project"}], "energy_above_that_mixture_meV_per_atom": 9}, "structure": {"cell": {"a": 6.22, "c": 5.829}, "sites": [["Mg", "2c", "1/3", "2/3", 0], ["Zn", "1a", 0, 0, 0], ["Cl", "6k", 0.3293, 0, 0.2349]], "relaxed_in": "r²SCAN+rVV10", "before_relaxation": {"source": "a calculated one from the Alexandria database", "space_group": "P-31m", "cell": {"a": 6.312, "c": 6.534}, "sites": [["Mg", "2c", "1/3", "2/3", 0], ["Zn", "1a", 0, 0, 0], ["Cl", "6k", 0.33, 0, 0.2106]]}}, "notes_on_the_results": {"notes": ["Through its 6 Cl, Mg shares edges with 3 Mg and 3 Zn. Through its 6 Cl, Zn shares edges with 6 Mg.", "The strongest bonds, judged by their lengths, form layers, and the shortest contact between those is Cl–Cl at 3.71 Å.", "No moments survive from a start with parallel spins.", "The band gap is indirect, from M to Γ. The least direct gap lies at Γ."]}, "run_times": {"relaxation_and_ground_state": ["The learned potential PET-MAD, first guess at the structure, which DFT may not use (9 atoms): 13 s on 4 vCPUs (AMD EPYC).", "r²SCAN+rVV10 single point (9 atoms, 4×4×4 k-mesh, spin-polarised): 8 s on 4 vCPUs (AMD EPYC).", "r²SCAN+rVV10 relaxation (9 atoms, 4×4×4 k-mesh, 7 steps): 10 s on 4 vCPUs (AMD EPYC).", "r²SCAN+rVV10 relaxation (9 atoms, 252 k-points, 2 steps): 6 s on 16 vCPUs (AMD EPYC).", "r²SCAN+rVV10 single point with band energies, 2 runs (9 atoms, 4×4×4 k-mesh): 7 s (bands at 22 k-points) and 10 s (bands at 62 k-points) on 4 vCPUs (AMD EPYC).", "Together these used 4.8 vCPU-minutes."]}}